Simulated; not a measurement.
{"formula": "Ti2Pd2AlSb", "space_group": "I-42d", "property": "orbital make-up of the electronic states", "method": {"name": "r²SCAN, with Löwdin's projections of the states", "program": "our DFT code", "known_error": "In our tests on 61 crystals, our DFT code and VASP agreed within 0.05 eV on a centre and 1 point on a share nine times in ten, but another choice of orbitals often changes a share by 10 to 60% of itself, and typically moves a centre by 0.1 eV, or by 0.3 for an early metal's d and 0.7 for a metal's p."}, "notes": ["Our DFT code projects the states on free atoms' orbitals, made orthogonal by Löwdin's method, and our own script averages over energy, so counts and shares are approximate.", "A shell's centre is the mean energy of the middle 80% of its filled states, over all its element's atoms, and its marks are the means around their 10% and 90% points. Its count includes its share of the bonds, so a formally empty shell has one too.", "Energies are from the valence-band top, and states are counted down to −12 eV, or −17 for Ti 3d, Al 3p, Sb 5s and Sb 5p. A shell may have gaps between its marks, so its centre is a mean and needn't be a level. Weight in a distant band can pull a mark far out, and the centre too.", "The shares of the highest filled and the lowest empty state are means over any states that are degenerate with them. Those within 0.3 eV can differ, since a flatter band nearby can outweigh that state.", "The rest of the states lies in shells that aren't named, such as most elements' outer s, or in no orbital, as between the atoms. Most metals' empty p shells aren't projected on, so their neighbours' counts and shares take in part of that weight.", "These states are calculated without spin–orbit coupling, which would split Sb 5p.", "The remaining notes are on the crystal's structure and ground state.", "In an intermetallic compound, boride, carbide or silicide of a transition metal, the gap in r²SCAN can be too wide as well as too narrow."], "structure": {"cell": {"a": 6.075, "c": 12.145}, "sites": [["Ti", "8c", 0, 0, 0.2448], ["Pd", "8d", 0.2383, 0.25, 0.125], ["Al", "4a", 0, 0, 0], ["Sb", "4b", 0, 0, 0.5]], "relaxed_in": "r²SCAN", "starting_structure": "a calculated one from the Open Quantum Materials Database"}, "values": {"filled_shells": {"Ti 3d": {"electrons_per_atom": 2.8, "centre_eV": -1.53, "lower_mark_eV": -4.7, "upper_mark_eV": -0.2}, "Pd 4d": {"electrons_per_atom": 9.2, "centre_eV": -4.09, "lower_mark_eV": -5.2, "upper_mark_eV": -2.9}, "Al 3p": {"electrons_per_atom": 2.5, "centre_eV": -1.95, "lower_mark_eV": -4.8, "upper_mark_eV": -0.3}, "Sb 5s": {"electrons_per_atom": 1.6, "centre_eV": -9.96, "lower_mark_eV": -10.7, "upper_mark_eV": -4.4}, "Sb 5p": {"electrons_per_atom": 3.7, "centre_eV": -3.35, "lower_mark_eV": -5.5, "upper_mark_eV": -0.9}}, "shares_within_0.3_eV_of_the_valence_band_top_percent": {"Ti 3d": 69, "Al 3p": 19, "Pd 4d": 4, "Sb 5p": 2, "the rest": 6}, "shares_within_0.3_eV_of_the_conduction_band_bottom_percent": {"Ti 3d": 70, "Pd 4d": 13, "Al 3p": 9, "Sb 5p": 4, "the rest": 4}, "shares_of_the_highest_filled_state_percent": {"Ti 3d": 88, "Al 3p": 4, "Pd 4d": 1, "Sb 5p": 1, "the rest": 7}, "shares_of_the_lowest_empty_state_percent": {"Ti 3d": 59, "Pd 4d": 18, "Al 3p": 14, "Sb 5p": 5, "the rest": 5}}, "ground_state": {"method": "r²SCAN", "program": "our DFT code", "energy_above_hull_meV_per_atom": 59, "magnetic_order": "none"}, "run_times": {"this_property": ["Our DFT code, r²SCAN single point with density of states (12 atoms, 6×6×6 k-mesh, 10×10×10 k-mesh for the density of states): 38 s on 16 vCPUs (AMD EPYC)."]}}